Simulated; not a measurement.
{"material": "perovskite SrSnO₃, as a (001) film at −1% biaxial strain", "wanted": "its permittivity, soft modes and gap, as a capacitor's dielectric", "series": ["perovskite SrMO₃, as a (001) film at −1% biaxial strain: M changes", "perovskite ASnO₃, as a (001) film at −1% biaxial strain: A changes", "perovskite SrSnO₃, as a (001) film under biaxial strain: the strain changes"], "method": "Plane-wave PAW DFT in VASP 6.6.1 (a patched build, r10), at 0 K and without spin, in a neutral periodic cell, Sr₄Sn₄O₁₂. It has a cutoff of 600 eV, mostly the GW potentials, a correction for Pulay stress, and 16 k-points, moved a quarter of a step off Γ. The learned potential PET-MAD searched for distortions from 34 shaken starts, in 2 orientations, and PBEsol relaxed its lowest 2 minima and went on from the lowest. Each functional relaxed the atoms and the lattice itself, and went on downhill wherever a vibration at Γ was unstable, alone or with a strain, whose stiffness was taken from the learned potential. So only distortions with this cell's period were tried. The film is a bulk cell with no surfaces, which can stretch and shear out of its plane. Its strain is counted from the stress-free cell's lattice in the same functional, made cubic at its own volume, and is positive in tension. Force constants are by central differences: along all 57 directions in PBEsol, and along the soft and polar ones (11 in r²SCAN+rVV10 and 12 in the LDA) in the others, with PBEsol's between the rest. Optical permittivities and Born charges are by perturbation theory, which VASP doesn't have for meta-GGAs. So each permittivity that is labelled r²SCAN+rVV10 has that functional's structure and forces, but PBEsol's optical part and Born charges on that structure. For fields of 1 MV/cm, the atoms are relaxed at fixed strain under the field's forces on their zero-field Born charges, with the symmetry that the field leaves. Gaps are on a finer mesh through Γ. A hybrid's is for the r²SCAN+rVV10 structure, as PBEsol's gap there plus the hybrid's change from it on a coarse mesh. The dielectric-dependent hybrid is PBE0 with its share of exact exchange set to 1 over PBEsol's mean optical permittivity there.", "definitions": "Permittivities are relative and at fixed strain, for one domain with classical ions at 0 K, and have no part from moving walls, hopping defects or carriers. a, b and c are the conventional axes of the ideal perovskite structure, as this cell deforms them. Where it shears them, values along a, b and c are along the three perpendicular directions that lie nearest to them. A mean is a third of the trace. A numerical range is for every force constant being 0.1 eV/Å² stiffer or softer, and a permittivity is given as over a value where a direction that carries a dipole is too flat to resolve. The permittivity between two fields is the change in electric displacement over the change in field, each applied to the relaxed cell. An axis's soft mode is the lowest transverse vibration that gives at least a tenth of the ions' permittivity along it, or else the one that gives most. Where several give about a tenth, a slight change in the forces can change which that is. Even with no strain, a film's plane can split equal vibrations, and so their share. A negative frequency is an imaginary one. A polar distortion is one that allows a polarisation which the ions on their ideal sites wouldn't, and may be only a dopant's off-centring. Shifts are from the nearest ideal sites, less the anions' mean shift. Their polarisation has no part from the electrons, and includes that of the atoms that move around a dopant or vacancy, which isn't ferroelectricity. Space groups hold within 0.012 Å, and coordinations are Hoppe's effective ones. A cell's framework is the bonds of the cations on Sn's sites, up to 1.3 times each one's mean length. The cell counts as its phase while it keeps most of the ideal framework's bonds, gains few others, and keeps roughly its shape, so it may be tilted, distorted, or rebuilt around a dopant.", "known_errors": ["Against measurements, where the first method is judged by marks that were set beforehand. In these checks alone, a cell with any polar distortion counts as having a 1/ε of 0, since none of the measured crystals is ferroelectric.", "1/ε of zirconates, hafnates, scandates and like perovskites at room temperature, in r²SCAN+rVV10, PBEsol and the LDA: 22 values are off by a mean 10%, 13% and 11%, or with signs −2.5%, −8% and −2.3% (mark 20%). That passes.", "1/ε between undoped oxides or their axes, in r²SCAN+rVV10, PBEsol and the LDA: 20 changes are off by 23%, 24% and 26% of their mean size (mark 50%); the sign is right in 20, 20 and 20 of 20 (mark 80%). That passes. Scored again afterwards, with each polar cell's own permittivity: 20 changes are off by 24%, 26% and 26% of their mean size; the sign is right in 20, 19 and 20 of 20.", "Anatase's soft mode under strain, with no measurement on strained rutile, in r²SCAN+rVV10, PBEsol and the LDA: 3 changes are off by 113%, 121% and 62% of their mean size (mark 50%); the sign is right in 3, 3 and 3 of 3 (mark 100%). That misses.", "The permittivity in a field has no check against measurements for such oxides.", "Undoped oxides' soft modes at room temperature, in r²SCAN+rVV10, PBEsol and the LDA: 11 values are off by a mean 17%, 27% and 15%, or with signs −14%, −27% and −9% (mark 15%). That misses.", "Lattice constants from rutile to RuO₂, IrO₂ and SnO₂, in r²SCAN+rVV10, PBEsol and the LDA: 6 changes are off by 10%, 17% and 16% of their mean size (mark 20%); the sign is right in 6, 6 and 6 of 6 (mark 100%). That passes.", "Undoped oxides' lattice constants at room temperature, in r²SCAN+rVV10, PBEsol and the LDA: 12 values are off by a mean 0.2%, 0.3% and 1.2%, or with signs −0.2%, −0.3% and −1.2% (mark 0.5%). That passes.", "Undoped oxides' optical permittivity, which for the first method is PBEsol's on its structure, in r²SCAN+rVV10, PBEsol and the LDA: 7 values are off by a mean 15%, 16% and 15%, or with signs 15%, 16% and 15% (mark 10%). That misses.", "Undoped oxides' gaps, mostly optical ones, in HSE06, the dielectric-dependent hybrid, r²SCAN+rVV10, PBEsol and the LDA: 18 values are off by a mean 8%, 6%, 29%, 42% and 40%, or with signs −2.6%, 3.0%, −29%, −42% and −40% (mark 10%); 11 changes are off by 38%, 20%, 38%, 48% and 43% of their mean size (mark 50%); the sign is right in 10, 11, 10, 9 and 10 of 11 (mark 80%). That passes.", "A ferroelectric cell's permittivity is that of one frozen domain. So a dopant or strain that makes it more polar can lower it here, and yet raise it at room temperature, by bringing the Curie point nearer. No such permittivity has a check against measurements.", "A finer k-mesh moved a soft mode's force constant by up to 0.1 eV/Å² in rutile, anatase and SrTiO₃, which is about 3% of a permittivity of 100, and 30% of one of 1,000. Equivalent axes can differ by as much. Four cases were repeated whole on finer meshes, which moved their gaps by under 1%.", "In the first 63 repeats in Quantum ESPRESSO, with other potentials, PBEsol's 1/ε differed by a median 3%. Soft crystals differed more: KTaO₃'s permittivity was about 330 here and 2,500 there, and BaO's 109 and 75.", "The learned potential slightly favours polar forms. Of the first 135 cells that were searched again from another seed, two ended lower, by 1 and 4 meV per formula unit. "], "static_permittivity_normal_to_the_film": {"r²SCAN+rVV10": 16.4, "PBEsol": 17.3, "LDA": 16.1}, "static_permittivity_along_a_b_c": {"r²SCAN+rVV10": [14.9, 15.3, 16.4], "PBEsol": [15.4, 16.8, 17.3], "LDA": [14.6, 15.8, 16.2]}, "mean_static_permittivity": {"r²SCAN+rVV10": 15.5, "PBEsol": 16.5, "LDA": 15.5}, "principal_static_permittivities": {"r²SCAN+rVV10": [14.0, 15.3, 17.3], "PBEsol": [15.0, 16.8, 17.8], "LDA": [14.1, 15.8, 16.6]}, "optical_permittivity_along_a_b_c": {"PBEsol on the r²SCAN+rVV10 structure": [4.38, 4.37, 4.42], "PBEsol": [4.43, 4.42, 4.48], "LDA": [4.32, 4.31, 4.36]}, "normal to the film": {"static_permittivity's_numerical_range": {"r²SCAN+rVV10": [16.2, 16.6], "PBEsol": [17.1, 17.6], "LDA": [15.9, 16.4]}, "permittivity_between_fields_of_±1_MV_per_cm": {"r²SCAN+rVV10": 16.4, "PBEsol": 17.3, "LDA": 16.1}, "polarisation_gained_in_each_field_uC_per_cm2": {"r²SCAN+rVV10": [1.36, 1.36], "PBEsol": [1.44, 1.44], "LDA": [1.34, 1.34]}, "energy_stored_in_each_field_J_per_cm3": {"r²SCAN+rVV10": [0.68, 0.68], "PBEsol": [0.72, 0.72], "LDA": [0.67, 0.67]}}, "soft_mode_along_a_b_c_per_cm": {"r²SCAN+rVV10": [153, 152, 153], "PBEsol": [153, 144, 158], "LDA": [160, 151, 165]}, "its_share_of_the_ions'_permittivity": {"r²SCAN+rVV10": [0.22, 0.29, 0.11], "PBEsol": [0.18, 0.31, 0.11], "LDA": [0.17, 0.29, 0.11]}, "the_cell's_lowest_and_highest_optical_vibration_per_cm": {"PBEsol": [94, 727]}, "gap_eV": {"r²SCAN+rVV10": 2.78, "PBEsol": 2.1, "LDA": 2.36, "HSE06": 3.75, "dielectric-dependent hybrid": 4.29}, "dielectric-dependent_hybrid's_share_of_exact_exchange": 0.228, "space_group": {"r²SCAN+rVV10": "P2_1/m", "PBEsol": "P2_1/m", "LDA": "P2_1/m"}, "a_b_c_A": {"r²SCAN+rVV10": [3.997, 3.997, 4.073], "PBEsol": [4.004, 4.004, 4.079], "LDA": [3.966, 3.966, 4.041]}, "angles_deg": {"r²SCAN+rVV10": [90.0, 90.0, 90.0], "PBEsol": [90.0, 90.2, 90.0], "LDA": [90.0, 90.2, 90.0]}, "volume_per_formula_unit_A3": {"r²SCAN+rVV10": 65.07, "PBEsol": 65.39, "LDA": 63.56}, "mean_polar_shift_of_Sn_along_a_b_c_A": {"r²SCAN+rVV10": [0.0, 0.0, 0.0], "PBEsol": [0.0, 0.0, 0.0], "LDA": [0.0, 0.0, 0.0]}, "mean_angle_at_the_anions_that_join_octahedra_deg": {"r²SCAN+rVV10": 157.8, "PBEsol": 155.7, "LDA": 155.5}, "as_a_film": {"normal_along_a_b_c": [0.0, 0.0, 1.0], "mean_stress_in_the_plane_GPa": {"r²SCAN+rVV10": -2.9, "PBEsol": -2.7, "LDA": -2.9}, "energy_over_the_stress-free_cell_meV_per_formula_unit": {"r²SCAN+rVV10": 11.8, "PBEsol": 10.8, "LDA": 11.4}}, "what_explains_them_in_r²SCAN+rVV10": {"by_element": {"Sr": {"mean_bond_A": 2.659, "shortest_bond_A": 2.486, "coordination": 8.3, "largest_shift_A": 0.15, "mean_PBEsol_born_charge_along_a_b_c_e": [2.53, 2.49, 2.57]}, "Sn": {"mean_bond_A": 2.049, "shortest_bond_A": 2.039, "coordination": 6.0, "largest_shift_A": 0.0, "mean_PBEsol_born_charge_along_a_b_c_e": [4.25, 4.26, 4.31]}, "O": {"largest_shift_A": 0.42, "mean_PBEsol_born_charge_along_a_b_c_e": [-2.26, -2.25, -2.29]}}, "framework's_bonds": {"ideal": 24, "lost": 0, "new": 0}, "valence_edge": {"over_the_mean_potential_at_the_oxygen_cores_eV": 121.8, "elements'_shares": {"O": 0.95}}, "conduction_edge": {"over_the_mean_potential_at_the_oxygen_cores_eV": 124.58, "elements'_shares": {"O": 0.48, "Sn": 0.47}}}, "changes": {"from": "perovskite SrSnO₃, as a (001) film at 0% biaxial strain", "1000 over the static permittivity normal to the film": {"r²SCAN+rVV10": -1.9, "PBEsol": -2.3, "LDA": -1.9, "methods_agree_on_the_sign": "yes"}, "1000 over the mean static permittivity": {"r²SCAN+rVV10": 2.2, "PBEsol": 2.3, "LDA": 2.4, "methods_agree_on_the_sign": "yes"}, "the permittivity between fields of ±1 MV/cm normal to the film": {"r²SCAN+rVV10": 0.6, "PBEsol": 0.7, "LDA": 0.5, "methods_agree_on_the_sign": "too close to tell"}, "the gap, in eV": {"r²SCAN+rVV10": 0.11, "PBEsol": 0.1, "LDA": 0.1, "HSE06": 0.12, "dielectric-dependent hybrid": 0.15, "methods_agree_on_the_sign": "yes"}}, "r²SCAN+rVV10_structure": {"cell_A": [[4.0, 0.0, 4.073], [-3.994, 0.0, 4.073], [0.0, -7.994, 0.0]], "fractional_positions": {"Sr": "0.0054 0.0263 0.5000; 0.9946 0.9737 0.0000; 0.4945 0.5255 0.5000; 0.5055 0.4745 0.0000", "Sn": "0.0000 0.5000 0.7500; 0.0000 0.5000 0.2500; 0.5000 0.0000 0.7500; 0.5000 0.0000 0.2500", "O": "0.9295 0.4936 0.5000; 0.0705 0.5064 0.0000; 0.2809 0.2806 0.7094; 0.5706 0.9800 0.5000; 0.2809 0.2806 0.2906; 0.4294 0.0200 0.0000; 0.2193 0.7805 0.7168; 0.2193 0.7805 0.2832; 0.7807 0.2195 0.7832; 0.7191 0.7194 0.7906; 0.7807 0.2195 0.2168; 0.7191 0.7194 0.2094"}}, "run_times": ["a search with the learned potential PET-MAD, 2 runs (20 atoms): 63 to 148 s each on 16 vCPUs (AMD EPYC, Intel Xeon).", "PBEsol relaxation in VASP, 5 runs (20 atoms): 156 to 254 s each on 16 vCPUs (AMD EPYC, Intel Xeon).", "PBEsol forces on displaced atoms in VASP, 5 runs (20 atoms): 763 to 1,072 s each on 16 vCPUs (AMD EPYC).", "r²SCAN+rVV10 relaxation in VASP, 2 runs (20 atoms): 547 to 648 s each on 16 vCPUs (AMD EPYC).", "PBEsol permittivity and Born charges by perturbation theory in VASP, 3 runs (20 atoms): 833 to 2,565 s each on 16 vCPUs (AMD EPYC).", "r²SCAN+rVV10 forces on displaced atoms in VASP, 6 runs (20 atoms): 529 to 982 s each on 16 vCPUs (AMD EPYC, Intel Xeon).", "r²SCAN+rVV10 relaxation under constant forces in VASP (20 atoms): 709 s on 16 vCPUs (AMD EPYC).", "r²SCAN+rVV10 levels on a fine mesh in VASP (20 atoms): 311 s on 16 vCPUs (AMD EPYC).", "PBEsol relaxation under constant forces in VASP (20 atoms): 134 s on 16 vCPUs (Intel Xeon).", "PBEsol levels on a fine mesh in VASP, 3 runs (20 atoms): 193 to 277 s each on 16 vCPUs (AMD EPYC).", "LDA relaxation in VASP, 2 runs (20 atoms): 190 to 261 s each on 16 vCPUs (AMD EPYC).", "LDA forces on displaced atoms in VASP, 4 runs (20 atoms): 153 to 669 s each on 16 vCPUs (AMD EPYC).", "LDA permittivity and Born charges by perturbation theory in VASP (20 atoms): 797 s on 16 vCPUs (AMD EPYC).", "LDA relaxation under constant forces in VASP (20 atoms): 142 s on 16 vCPUs (AMD EPYC).", "LDA levels on a fine mesh in VASP (20 atoms): 192 s on 16 vCPUs (AMD EPYC).", "HSE06 single point in VASP, 2 runs (20 atoms): 497 to 765 s each on 32 vCPUs (AMD EPYC, Intel Xeon).", "dielectric-dependent hybrid single point in VASP (20 atoms): 660 s on 32 vCPUs (AMD EPYC)."]}